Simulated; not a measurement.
{"formula": "Ag3IBr2", "space_group": "Imm2", "property": "spin–orbit splittings at the band edges", "method": {"name": "r²SCAN with spin–orbit coupling", "program": "dft", "known_error": "In our tests on 11 semiconductors with no atom heavier than tellurium, r²SCAN's split-off energies were typically 5% under the measured ones (in Carrier and Wei, arXiv:cond-mat/0403409), while its gaps are usually too narrow, and its spin splittings have had only one test against measurement (Sakano et al., arXiv:1205.3005)."}, "notes": ["The bands, and so the gap, were made self-consistent with spin–orbit coupling, with no atom moved.", "Coordinates of k are in the reciprocal axes of the conventional cell.", "The remaining notes are on the crystal's structure and ground state.", "r²SCAN+rVV10 puts Cu's and Ag's filled d levels too high, so such a compound's gap is typically 1 to 2 eV too narrow, and can close.", "With spin–orbit coupling a gap in r²SCAN+rVV10 is usually too narrow, so it needn't be nearer the real one than the gap without."], "values": {"r²SCAN_gap_without_the_coupling_eV": 1.59, "r²SCAN_gap_with_the_coupling_eV": 1.46, "valence_top_at": "near k = (0.01, 0.03, 0)", "conduction_bottom_at": "Γ", "valence_split_off_energy_eV": 0.31, "valence_spin_splitting_meV": 6, "valence_spin_splitting_coefficient_α_eV_Å": 0.25, "conduction_spin_splitting_meV": 0, "conduction_spin_splitting_coefficient_α_eV_Å": "under 0.05"}, "structure": {"cell": {"a": 4.54, "b": 13.547, "c": 6.077}, "sites": [["Ag", "2a", 0, 0, 0], ["Ag", "4d", 0, 0.3326, 0.0402], ["I", "2b", 0, 0.5, 0.7721], ["Br", "4d", 0, 0.1713, 0.7766]], "relaxed_in": "r²SCAN+rVV10", "starting_structure": "a calculated one from the Alexandria database"}, "ground_state": {"method": "r²SCAN+rVV10", "program": "dft", "energy_above_hull_meV_per_atom": 59, "magnetic_order": "none"}, "notes_on_the_results": {"notes": ["Without the coupling, the valence edge at Γ has three levels within 50 meV. With it, the second pair of levels there lies 36 meV lower than the first, and the third 334 meV lower. That fits one threefold level which the crystal field has split, with a split-off energy of 313 meV, though the levels' orbitals weren't examined.", "Without the coupling, the conduction edge isn't a threefold level that lies clear of the other bands, so it gets no split-off energy.", "Spins at the valence edge: the band's two branches lie 5.6 meV apart. The edge lies 0.017 Å⁻¹ from Γ, where time reversal makes them meet, and 1.1 meV higher than the band there. Near Γ they part by 2αk, with a linear coefficient α of 0.25 eV Å along [1 0 0], 0.09 along [0 1 0], and next to nothing at right angles to both. The edge's offset is partly in a direction with less splitting, and parts the levels only as 0.011 Å⁻¹ would at the largest α. The spins keep mostly to one axis, along [0 1 0]. Their component along it makes up 99% of their squared length, with each direction of k weighted by its splitting squared. But the spin–orbit field that splits the branches keeps less to one axis than the spins do, since they follow it more fully along some axes than along others. The field's share, which is the largest α² over the sum of α² along α's three principal axes, is 87%, and counts as the overall share. Rashba's pattern makes up 61% of the spins' squared length, with the same weights.", "Spins at the conduction edge: the band's two branches lie within 1 meV of each other. Near Γ they have no splitting that is linear in k, or one with a coefficient under 0.05 eV Å. The fit gives about 0.024, which is too small to be resolved here."]}, "run_times": {"this_property": ["r²SCAN single point, 2 runs (6 atoms): 5 s (48 k-points) and 9 s (192 k-points) on 4 vCPUs (AMD EPYC).", "r²SCAN single point with band energies, 2 runs (6 atoms, 48 k-points): 5 s (bands at 4 k-points) and 11 s (bands at 78 k-points) on 4 vCPUs (AMD EPYC).", "r²SCAN+SOC single point with band energies (6 atoms, 48 k-points, with a search for the band edges over many further k-points): 19 s on 16 vCPUs (AMD EPYC).", "Together these used 7.1 vCPU-minutes."]}}